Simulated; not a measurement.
{"formula": "Nb3Si", "space_group": "P4_2/n", "property": "core-level shift in X-ray photoemission", "of": {"line": "Nb 3d", "reference": "niobium, in space group 229"}, "method": {"name": "r²SCAN without spin–orbit coupling, with a core electron lifted to the Fermi level on one atom in a supercell of 64 atoms, and the valence electrons relaxed (ΔSCF). Our own script subtracts the reference crystal's result", "program": "VASP 6.6.1", "known_error": "In our tests on 43 lines of metals it missed the measured shifts by 0.3 eV on average, and Pd's and Pt's in intermetallics were about 0.6 too high."}, "notes": ["The sites of Nb are numbered as the structure lists them, and a value without a site is the mean over its atoms.", "A positive shift is a higher binding energy than the reference's. The initial-state part is from the level's depth in the ground state, and the screening part is positive where the hole is screened less well than in the reference. Satellites, vibrations and surfaces are left out.", "The level's depth is from the crystal's own cell, and the screening part from two runs of the supercell with the same settings, with the hole and without. There the hole's atom is a species of its own, and the others may have softer PAW files.", "The reference was calculated at its measured structure."], "values": {"binding_energy_from_the_fermi_level_eV": 202.84, "binding_energy_shift_eV": 0.54, "initial_state_part_eV": 0.51, "screening_part_eV": 0.03, "binding_energy_from_the_fermi_level_by_site_eV": {"Nb1": 202.82, "Nb2": 202.92, "Nb3": 202.77}, "binding_energy_shift_by_site_eV": {"Nb1": 0.52, "Nb2": 0.62, "Nb3": 0.47}, "initial_state_part_by_site_eV": {"Nb1": 0.46, "Nb2": 0.61, "Nb3": 0.46}, "screening_part_by_site_eV": {"Nb1": 0.06, "Nb2": 0.01, "Nb3": 0.01}, "counted_from": "the Fermi level", "reference_counted_from": "the Fermi level"}, "structure": {"origin_choice": 2, "cell": {"a": 10.227, "c": 5.206}, "sites": [["Nb", "8g", 0.0363, 0.5602, 0.2351], ["Nb", "8g", 0.1042, 0.2336, 0.0239], ["Nb", "8g", 0.153, 0.6652, 0.7158], ["Si", "8g", 0.0443, 0.2217, 0.5303]], "relaxed_in": "r²SCAN", "starting_structure": "a measured one from the Crystallography Open Database"}, "ground_state": {"method": "r²SCAN", "program": "our DFT code", "energy_above_hull_meV_per_atom": 11, "magnetic_order": "none"}, "run_times": {"this_property": ["VASP, r²SCAN ground state with its core levels, 2 runs: 19 s (1 atom, 23×23×23 k-mesh) and 14 min (32 atoms, 160 k-points) on 16 vCPUs.", "VASP, r²SCAN ΔSCF core-level binding energy from a ground state and a core-hole run, 4 runs: from 7.2 min (27 atoms, 4×4×4 k-mesh) to 58 min (64 atoms, 3×3×3 k-mesh) on 16 vCPUs, summing to 2.1 h.", "Together these used 37 vCPU-hours.", "Its runs, timed or not, include those on its reference."]}}